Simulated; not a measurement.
{"formula": "Li2NpGeSe4", "space_group": "P2/m", "property": "refractive index and optical absorption", "method": {"name": "r²SCAN by independent particles, moved to HSE06's gap, without excitons, local fields, phonons or spin–orbit coupling", "program": "dft", "known_error": "We have no test on magnets, and in our tests on 54 other crystals with direct gaps over 1.2 eV, it missed the refractive index measured below the gap by 3% on average."}, "notes": ["In a magnet one shift for all transitions is crude, and those within an ion's own shell, which colour many such crystals, are missing. With Np, spin–orbit coupling could lower the edge by anything from almost nothing to about 1.2 eV, and no value from this spectrum is corrected for that. If p, d or f levels of Np form a band edge, spin–orbit coupling mixes them, which can brighten a weak or forbidden transition, though not one that parity forbids. r²SCAN misplaces the f levels of Np, so the transitions from or to them are unreliable.", "Spin–orbit coupling, which is left out, splits a partly filled f shell, and may change the gap and this spectrum markedly.", "The onsets share the error of HSE06's gap. We have no test on such magnets, and in our tests on four magnetic dioxides of actinides HSE06 missed the measured gap by 0.3 eV on average.", "The remaining notes are on the crystal's structure and ground state.", "A partly filled 5f shell has several states in r²SCAN, and a calculation can end in one that is up to 0.1 eV per atom above the lowest, with another gap and another ranking of the magnetic orders.", "The ground state's moments on neptunium are the spins alone, without the orbital moments that spin–orbit coupling brings. The real moments on neptunium, and their order, may be quite different, or they may vanish.", "r²SCAN puts the filled 5f levels of neptunium too high and the empty ones too low, so the real gap may be much wider than r²SCAN's.", "r²SCAN can choose the wrong magnetic order, or give one to a crystal that really has none."], "caution": "Some of these results are doubtful; see the notes after them.", "values": {"refractive_index_at_long_wavelengths": 3.01, "electronic_permittivity": 9.04, "refractive_index_at_589_nm": 3.28, "refractive_index_at_589_nm_by_polarisation": {"nearly perpendicular to the bc plane": 3.04, "at 4° from c": 3.4, "along b": 3.39}, "birefringence_at_long_wavelengths": 0.374, "birefringence_at_589_nm": 0.355, "abbe_number": null, "onset_of_direct_absorption_at_1_per_μm_eV": 1.13, "onset_above_band_gap_eV": 0.14, "onset_of_direct_absorption_at_10_per_μm_eV": 2.54, "direct_absorption_at_589_nm_per_μm": 6.5, "efficiency_of_an_ideal_solar_cell_0.5_μm_thick_by_direct_absorption_percent": 27.6}, "structure": {"cell": {"a": 6.762, "b": 4.062, "c": 7.056, "beta": 109.64}, "sites": [["Li", "1a", 0, 0, 0], ["Li", "1f", 0, 0.5, 0.5], ["Np", "1e", 0.5, 0.5, 0], ["Ge", "1g", 0.5, 0, 0.5], ["Se", "2m", 0.2496, 0, 0.748], ["Se", "2n", 0.2562, 0.5, 0.2481]], "relaxed_in": "r²SCAN", "starting_structure": "a calculated one from the Alexandria database"}, "ground_state": {"method": "r²SCAN", "program": "dft", "energy_above_hull_meV_per_atom": 69, "magnetic_order": "antiferromagnetic"}, "notes_on_the_results": {"notes": ["Every transition is moved up by 0.51 eV, which makes the least direct gap 1.03 eV, as in HSE06. The band gap in HSE06 is 0.99 eV, and without phonons nothing is absorbed between the two.", "The transition across r²SCAN's least direct gap is forbidden or nearly so: its Kane energy 2|p|²/m is under 0.01 eV. The first transition at that point whose mean Kane energy is 1 eV or more lies 2.17 eV higher.", "The polarisations' onsets lie close together: their spread, from where one reaches 1 per μm to where all do, is 0.04 eV.", "Up to 8 eV, the mean ε₂, smoothed by 0.1 eV, has peaks of 2.4 at 1.3 eV, 14 at 3.9 eV and 13 at 4.8 eV.", "Light of 589 nm lies above the direct gap, so the index there is the real part of a complex one, which we haven't tested and which can change fast with the wavelength. The mean index rises by 0.1639 from 656 to 486 nm, for an Abbe number of 13.8, which doesn't count, since the crystal absorbs at or near those wavelengths.", "Sunlight (AM1.5G) offers 48.6 mA/cm² above the band gap of 0.99 eV, of which a film 500 nm thick on a mirror, with no reflection at its front, absorbs 42.8. With only the radiative loss of a perfect absorber with that gap, a film's efficiency would be 27.6%."]}, "run_times": {"this_property": ["HSE06 single point with band energies, 2 runs (16 atoms, 30 k-points, bands at 10 k-points, spin-polarised): 27 to 53 min each on 16 vCPUs (Intel Xeon).", "PBEsol+U single point, 3 runs (16 atoms, 8 k-points, spin-polarised): 13 s to 2.2 min each on 4 vCPUs (Intel Xeon), summing to 3.1 min.", "PBEsol+U search for the lowest filling of the orbitals (16 atoms, 8 k-points, spin-polarised, light settings): 3.4 min on 4 vCPUs (Intel Xeon).", "r²SCAN single point with independent-particle optics, 2 runs (16 atoms, 112 k-points, spin-polarised): 87 s (1 k-point for the optics, 48 empty bands) and 17 min (92 empty bands, k·p interpolation between the k-points) on 16 vCPUs.", "Together these used 27 vCPU-hours."]}}